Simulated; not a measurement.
{"formula": "CsUOBr4", "space_group": "C2/m", "property": "refractive index and optical absorption", "method": {"name": "r²SCAN+rVV10 by independent particles, moved to HSE06's gap, without excitons, local fields, phonons or spin–orbit coupling", "program": "dft", "known_error": "We have no test on magnets, and in our tests on 54 other crystals with direct gaps over 1.2 eV, it missed the refractive index measured below the gap by 3% on average."}, "notes": ["Spin–orbit coupling, which is left out, splits a partly filled f shell, and may change the gap and this spectrum markedly.", "The onsets share the error of HSE06's gap. We have no test on such magnets, and in our tests on four magnetic dioxides of actinides HSE06 missed the measured gap by 0.3 eV on average.", "The remaining notes are on the crystal's structure and ground state.", "A partly filled 5f shell has several states in r²SCAN, and a calculation can end in one that is up to 0.1 eV per atom above the lowest, with another gap and another ranking of the magnetic orders.", "The ground state's moments on uranium are the spins alone, without the orbital moments that spin–orbit coupling brings. The real moments on uranium, and their order, may be quite different, or they may vanish.", "r²SCAN puts the filled 5f levels of uranium too high and the empty ones too low, so the real gap may be much wider than r²SCAN's, as it was by 1.5 to 2 eV in our tests of three dioxides.", "With spin–orbit coupling a gap in r²SCAN+rVV10 is usually too narrow, so it needn't be nearer the real one than the gap without.", "r²SCAN+rVV10 can choose the wrong magnetic order, or give one to a crystal that really has none."], "caution": "Some of these results are doubtful; see the notes after them.", "values": {"refractive_index_at_long_wavelengths": 1.9, "electronic_permittivity": 3.59, "refractive_index_at_589_nm": 1.95, "refractive_index_at_589_nm_by_polarisation": {"along b": 1.86, "at 35° from a": 1.97, "at 15° from c": 2.01}, "birefringence_at_long_wavelengths": 0.126, "birefringence_at_589_nm": 0.154, "abbe_number": 22, "onset_of_direct_absorption_at_1_per_μm_eV": 3.87, "onset_above_band_gap_eV": 0.75, "onset_of_direct_absorption_at_10_per_μm_eV": 4.31, "direct_absorption_at_589_nm_per_μm": 0, "efficiency_of_an_ideal_solar_cell_0.5_μm_thick_by_direct_absorption_percent": 0.3}, "structure": {"cell": {"a": 13.306, "b": 4.13, "c": 8.635, "beta": 109.97}, "sites": [["Cs", "2a", 0, 0, 0], ["U", "2d", 0, 0.5, 0.5], ["O", "2c", 0, 0, 0.5], ["Br", "4i", 0.3535, 0, 0.6558], ["Br", "4i", 0.3438, 0, 0.1938]], "relaxed_in": "r²SCAN+rVV10", "starting_structure": "a guess, made by putting other elements into another crystal's structure, and relaxing or resizing it with learned potentials"}, "ground_state": {"method": "r²SCAN+rVV10", "program": "dft", "energy_above_hull_meV_per_atom": 0, "magnetic_order": "antiferromagnetic"}, "notes_on_the_results": {"notes": ["Every transition is moved up by 1.65 eV, which makes the least direct gap 3.17 eV, as in HSE06. The band gap in HSE06 is 3.12 eV, and without phonons nothing is absorbed between the two.", "The transition across r²SCAN+rVV10's least direct gap is forbidden or nearly so: its Kane energy 2|p|²/m is under 0.01 eV. No transition at that point up to 3.0 eV higher has a mean Kane energy of 1 eV.", "Direct absorption that is under 1 per μm, but can still matter in a thick piece, begins at the least direct gap of 3.17 eV.", "Some polarisation reaches 1 per μm at 3.85 eV, and at 4.07 eV all of them do, a spread of 0.22 eV. The first polarisation lies nearly perpendicular to the bc plane and the last along b, 90° apart.", "Up to 10 eV, the mean ε₂, smoothed by 0.1 eV, has peaks of 3.2 at 4.7 eV, 2.6 at 6.1 eV, 3.2 at 7.6 eV and 4.2 at 9.4 eV.", "Sunlight (AM1.5G) offers 1.3 mA/cm² above the band gap of 3.12 eV, of which a film 500 nm thick on a mirror, with no reflection at its front, absorbs 0.1. With only the radiative loss of a perfect absorber with that gap, a film's efficiency would be 0.3%. That is as uncertain as the absorption near the edge.", "The shift exceeds the gap that it corrects, so the strength of the absorption near the edge is uncertain. Where that absorption is strong, the index is uncertain too, even at long wavelengths. In a magnet one shift for all transitions is crude, and those within an ion's own shell, which colour many such crystals, are missing. With uranium, spin–orbit coupling could lower the edge by anything from almost nothing to about 1.2 eV, and no value from this spectrum is corrected for that. If p, d or f levels of uranium form a band edge, spin–orbit coupling mixes them, which can brighten a weak or forbidden transition, though not one that parity forbids, and can shrink the spread between polarisations. r²SCAN+rVV10 misplaces the f levels of uranium, so the transitions from or to them are unreliable.", "The remaining notes are on the crystal's structure and ground state.", "The crystal's strongest bonds, judged by their lengths, formed layers before its relaxation, and now form a three-dimensional network."]}, "run_times": {"this_property": ["HSE06 single point with band energies, 2 runs (14 atoms, 18 k-points, bands at 8 k-points, spin-polarised): 3.8 to 6.4 min each on 16 vCPUs (AMD EPYC).", "PBEsol+U single point, 2 runs (14 atoms, 8 k-points, spin-polarised): 18 to 28 s each on 4 vCPUs (Intel Xeon).", "PBEsol+U search for the lowest filling of the orbitals (14 atoms, 8 k-points, spin-polarised, light settings): 50 s on 4 vCPUs (Intel Xeon).", "r²SCAN+rVV10 single point with independent-particle optics, 2 runs (14 atoms, 96 k-points, spin-polarised): 2.6 min (1 k-point for the optics, 52 empty bands) and 23 min (102 empty bands, k·p interpolation between the k-points) on 16 vCPUs (Intel Xeon).", "Together these used 9.7 vCPU-hours."]}}